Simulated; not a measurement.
{"formula": "Ni3PdO6", "space_group": "R3", "property": "a calculation that gave no result", "of": {"calculation": "magnetocrystalline anisotropy", "settings": {"functional": "r2SCAN", "self-consistent": false}}, "method": {"name": "magnetocrystalline anisotropy, for the crystal as relaxed in r²SCAN+U (U = 2.4 eV on Ni)", "program": "dft"}, "notes": ["The remaining notes are on the crystal's structure and ground state.", "In our tests on oxides of divalent Mn or Ni, the gap in r²SCAN with a U was mostly too narrow, by up to 1.8 eV.", "r²SCAN+U can choose the wrong magnetic order, or give one to a crystal that really has none."], "structure": {"cell": {"a": 4.979, "c": 13.544}, "sites": [["Ni", "3a", 0, 0, 0], ["Ni", "3a", 0, 0, 0.1977], ["Ni", "3a", 0, 0, 0.4869], ["Pd", "3a", 0, 0, 0.6855], ["O", "9b", 0.0015, 0.2972, 0.0887], ["O", "9b", 0.0224, 0.6983, 0.5941]], "relaxed_in": "r²SCAN+U (U = 2.4 eV on Ni)", "starting_structure": "a calculated one from the Alexandria database"}, "ground_state": {"method": "r²SCAN+U", "program": "dft", "energy_above_hull_meV_per_atom": 27, "magnetic_order": "ferromagnetic"}, "notes_on_the_results": {"notes": ["The anisotropy is not settled, since the spins' response to spin–orbit coupling comes out unstable. An unstable response may be the method's fault, or the calculated collinear order may be no minimum.", "The remaining notes are on the crystal's structure and ground state.", "The gap depends on the magnetic order: on the k-points of the final runs in r²SCAN+U, an order with opposed spins at +1.2 meV per Ni has a gap about 0.3 eV wider than the given order's."]}, "run_times": {"this_calculation": ["r²SCAN single point with force-theorem magnetic anisotropy, stopped by an error, 3 runs (10 atoms, 196 k-points, spin-polarised): 26 to 41 s each on 16 vCPUs (AMD EPYC), summing to 95 s."]}}